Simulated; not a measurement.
{"formula": "RaEuCuFeO5", "space_group": "P4mm", "property": "effective masses", "method": {"name": "r²SCAN+U without spin–orbit coupling or phonons, as the bare bands' conductivity masses, averaged over each edge's carriers at 300 K", "program": "The DFT code and BoltzTraP2 26.3.1", "known_error": "We have no test on magnets or on bands as narrow as its electrons', whose masses depend strongly on the functional and the U, and whose real carriers often hop as small polarons."}, "notes": ["A carrier's mass is the harmonic mean over directions.", "The distance to the next band is the least at one k-point, among the states within 0.1 eV of the edge.", "The masses are averaged over magnetic domains.", "Spin–orbit coupling on its heavy atoms can change the masses markedly.", "The moments are held in their order, which a real crystal may have lost at 300 K. Another order, even of nearly the same energy, can halve or double a heavy mass.", "Values are capped at 50 mₑ. A heavier mass is only rough, and the interpolation's noise can make it far too light.", "These masses can depend strongly on the U, and with the same U two codes differed by a quarter in one of our tests. Real carriers in such a crystal may hop as small polarons, which are left out.", "The remaining notes are on the crystal's structure and ground state.", "Nearly all the compounds of Ra from which the hull is built are copies of like elements' compounds, so a missing competing phase is likelier than usual.", "r²SCAN puts Eu's filled 4f levels too high, which narrows the gap of a compound of divalent Eu or closes it, and its volume can be 5% too small. It also binds trivalent Eu too weakly, by about 0.6 eV for each Eu atom beyond its usual error, in our test against measurement.", "Beside the open 4f shell of trivalent Ce, Eu or Yb, the gap in r²SCAN+U usually opens at the 4f levels, and was 4 to 8 times too narrow in our tests on five oxides.", "r²SCAN+U can choose the wrong magnetic order, or give one to a crystal that really has none."], "caution": "Some of these results are doubtful; see the notes after them.", "values": {"electron_mass_mₑ": 14, "electron_masses_by_direction_mₑ": {"in the ab plane": 9.3, "along c": "over 50"}, "electron_density_of_states_mass_mₑ": 14, "effective_density_of_conduction_states_at_300_K_per_cm3": 1.4e+21, "distance_to_the_next_conduction_band_of_its_spin_eV": 0.11, "hole_mass_mₑ": 0.6, "hole_masses_by_direction_mₑ": {"in the ab plane": 0.4, "along c": "over 50"}, "hole_density_of_states_mass_mₑ": 1.7, "effective_density_of_valence_states_at_300_K_per_cm3": 5.5e+19, "distance_to_the_next_valence_band_of_its_spin_eV": 0.49}, "structure": {"cell": {"a": 3.905, "c": 7.958}, "sites": [["Ra", "1a", 0, 0, 0], ["Eu", "1a", 0, 0, 0.4733], ["Cu", "1b", 0.5, 0.5, 0.2658], ["Fe", "1b", 0.5, 0.5, 0.7149], ["O", "1b", 0.5, 0.5, 0.947], ["O", "2c", 0.5, 0, 0.285], ["O", "2c", 0.5, 0, 0.6522]], "relaxed_in": "r²SCAN+U (U = 2.5 eV on Fe)", "starting_structure": "a guess, made by putting other elements into another crystal's structure, with its cell estimated from like compounds, by learned potentials and a fit to DFT's volumes"}, "ground_state": {"method": "r²SCAN+U", "program": "dft", "energy_above_hull_meV_per_atom": 0, "magnetic_order": "antiferromagnetic"}, "notes_on_the_results": {"notes": ["Electrons: 9.35 mₑ in the ab plane and 6400 along c, with a harmonic mean of 14.0. Their density-of-states mass, with all bands and valleys, is 14.3 mₑ. At the edge's own wavevector, the next band of its spin lies 0.11 eV higher. Among the states within 0.1 eV of the edge, that vertical distance is no smaller.", "Holes: 0.40 mₑ in the ab plane and over 89000 along c, with a harmonic mean of 0.60. Their density-of-states mass, with all bands and valleys, is 1.69 mₑ. At the edge's own wavevector, the next band of its spin lies 0.61 eV lower. Among the states within 0.1 eV of the edge, that vertical distance falls to about 0.49 eV.", "The gap of these bands, 0.30 eV, is well under HSE06's, 2.62, but HSE06 can overstate the gaps of such compounds, so either may be the nearer.", "The real crystal may be a metal, without these band edges.", "The magnetic cell is twice as large as the crystal's primitive cell. That folds the bands, so the next band can be the same one, brought from another wavevector.", "The remaining notes are on the crystal's structure and ground state.", "Its Eu has a moment of about 6 μB, which marks it as trivalent, or nearly so. The real trivalent ion has no moment in its ground state, since its orbital moment, which is left out here, cancels its spin. r²SCAN+U also puts its one empty majority-spin 4f level at or just above the Fermi level, which closes any real gap or makes it far too narrow."]}, "run_times": {"this_property": ["r²SCAN+U single point with band energies, 7 runs (18 atoms, 147 k-points, spin-polarised): from 2.2 min (bands at 48 k-points) to 6.8 min (bands at 320 k-points) on 16 vCPUs (Intel Xeon), summing to 31 min.", "BoltzTraP2, band interpolation and Boltzmann transport (18 atoms, 6 bands, 736 irreducible k-points): 22 s on 4 vCPUs (AMD EPYC).", "Together these used 8.2 vCPU-hours."]}}